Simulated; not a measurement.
{"formula": "SrHfO3", "space_group": "Pnma", "property": "point defect", "of": {"defect": "O vacancy", "site": ["O", "4c", 0.4849, 0.25, 0.5694]}, "method": {"name": "r²SCAN supercell at one k-point, searched from several starting structures in PBEsol, corrected for its size, and set against HSE06's band edges, with the energies of the states that are stable or nearly so from a larger supercell of 200 atoms", "program": "VASP 6.6.1, with our DFT code for the band edges and the permittivity, and pydefect 0.10.1 for the correction", "known_error": "Seven anion vacancies' levels were 0.6 eV from measured ones on average; formation energies were 0.5 eV off for Schottky and Frenkel pairs, nearly all in halides, and a like calculation of neutral oxygen vacancies was 0.8 eV off; those tests had no larger supercell."}, "notes": ["An element's sites are numbered in the order in which the structure lists them. HSE06 often makes so wide a gap too narrow, by a few tenths of an eV or, in the widest, by over 2 eV, so levels may lie further from one edge or both than is given, and one just inside the true gap may be missed. The edges' error also passes into the formation energies of charged states, and of those with a shallow or localised carrier.", "The remaining notes are on the crystal's structure and ground state.", "The gap in r²SCAN is typically 20 to 30% too narrow, by our tests.", "With spin–orbit coupling a gap in r²SCAN is usually too narrow, so it needn't be nearer the real one than the gap without."], "caution": "Some of these results are doubtful; see the notes after them.", "values": {"host_band_gap_eV": 5.86, "stable_charges": [2, 1, 0], "further_charges_may_be_stable": true, "transition_levels": [{"charges": "+2/+1", "above_valence_band_eV": 3.55, "below_conduction_band_eV": 2.3}, {"charges": "+1/0", "above_valence_band_eV": 4.47, "below_conduction_band_eV": 1.39}], "formation_energy_with_fermi_level_at_valence_band_top_eV": {"+2": -6.93, "+1": -3.38, "0": 1.09}, "formation_energy_with_fermi_level_in_mid_gap_eV": -1.07, "growth_for_these_energies": {"favours_the_defect": "most", "chemical_potentials_from_elements_at_0_K_eV": {"O": -6.09}, "in_equilibrium_with": ["elemental Hf", "elemental Sr"]}, "opposite_growth": {"chemical_potentials_from_elements_at_0_K_eV": {"O": -1.1}, "in_equilibrium_with": ["O₂ gas at 1000 K and 1 bar"], "adds_to_formation_energy_eV": 4.99}, "unpaired_electrons": {"+2": 0, "+1": 1, "0": 0}, "capture_of_a_carrier": {"charge_before": 1, "captures": "hole", "zero_phonon_line_eV": 3.55, "relaxation_energy_eV": 0.97, "mean_phonon_energy_meV": 52, "huang_rhys_factor": 18.6, "classical_barrier_to_nonradiative_capture_eV": 1.72, "emission_peak_if_radiative_eV": 2.58, "emission_width_at_300_K_eV": 0.61}}, "structure": {"cell": {"a": 5.798, "b": 8.164, "c": 5.768}, "sites": [["Sr", "4c", 0.0264, 0.25, 0.4943], ["Hf", "4a", 0, 0, 0], ["O", "4c", 0.4849, 0.25, 0.5694], ["O", "8d", 0.2176, 0.5365, 0.7175]], "relaxed_in": "r²SCAN", "starting_structure": "a calculated one from the Materials Project"}, "ground_state": {"method": "r²SCAN", "program": "our DFT code", "energy_above_hull_meV_per_atom": 0, "magnetic_order": "none"}, "notes_on_the_results": {"notes": ["Charges from +2 to 0 were calculated, in a supercell of 80 atoms whose images lie 11.5 Å apart. There, at one mean-value k-point, away from Γ, VASP relaxed twelve defect structures with PBEsol, and then, with r²SCAN, the best at each charge that the defect held. A relaxation stops, often at its first step in the second functional, once it is predicted to gain under 4 meV more in the first or 8 meV in the second, and that gain is counted. One that runs out of steps may have up to 50 meV left. The size correction (after Kumagai and Oba) uses a static permittivity of 27 to 31 by axis. Each of two sites of O had its own search through the charges. The numbers here are for the site O1, on which the defect costs least in r²SCAN, to within 0.1 eV, in mid-gap.", "Aligned by the mean electrostatic potential, HSE06's valence-band top lies 0.72 eV below r²SCAN's, and its conduction-band bottom 0.36 eV above r²SCAN's, whose gap is 4.77 eV with the supercell's settings. These values leave out spin–orbit coupling, which narrows the ground state's gap by 0.11 eV. Unless it is said below, a deep level stays put while those edges move, so its depth changes by that edge's shift.", "With r²SCAN, VASP also relaxed the states that are stable or nearly so in a larger supercell, of 200 atoms whose images lie 15.3 Å apart, and corrected them likewise. That changed their energies by −0.11 eV at +2, +0.02 eV at +1 and +0.06 eV at 0. The results include those changes, while the structures, the relaxation that follows a capture and any other state's energy are the first cell's. Counting from the valence-band top, the first cell alone gave (+2/+1) at 3.42 eV; (+1/0) at 4.42 eV. A still larger cell might move (+2/+1) and the formation energy by up to as much again, either way.", "At a charge of +2, its 2 nearest Hf (at first 2.08 Å away) move about 0.2 Å outwards, and its nearest Sr (at first 2.53 Å away) moves about 0.15 Å outwards. At a charge of +1, with one unpaired electron and 48% of the atoms' spin on two Hf, its 2 nearest Hf (at first 2.08 Å away) move about 0.1 Å outwards, and its nearest Sr (at first 2.53 Å away) moves about 0.05 Å outwards. At a charge of 0, its 2 nearest Hf (at first 2.08 Å away) move by under 0.05 Å on average, and its nearest Sr (at first 2.53 Å away) moves by under 0.05 Å on average.", "At a charge of +1 the defect can capture a hole from the valence-band top, which frees 3.55 eV. The atoms then move, by 2.6 amu^½ Å in mass-weighted distance, and give 0.97 eV to phonons, so the emission peaks at 2.58 eV. Of that relaxation, 0.34 eV is the correction for the cell's size, mostly for the ions' polarisation beyond it. The motion and its forces are only those within the cell. By the forces that set off that motion, the phonons' mean energy is 52 meV, and so the Huang–Rhys factor is 19. That makes the band 0.53 eV wide at half its height in the cold, and 0.61 eV at 300 K. The two states' parabolas cross 1.7 eV up, which is the classical barrier to capture without light. Any error in HSE06's gap passes into these energies. Stiff modes rule the phonons' mean energy, so the Huang–Rhys factor is a lower bound. The hole is taken from its band's edge, though by this method it first traps itself in this crystal, by 0.55 eV, which would lower the zero-phonon line by as much. In our tests in GaN, this method's emission peaks were 0.15 to 0.9 eV too low.", "No run was made at a negative charge, since the search stops where PBEsol shows no level of the defect's own for more electrons, so such a state isn't ruled out.", "The levels on the other site are only for information, and are from r²SCAN's energies in the first supercell, counted from HSE06's valence-band top. On O2 it costs 0.02 eV more in mid-gap, and has (+2/+1) at 3.46 eV; (+1/0) at 4.43 eV.", "O₂ is taken as no richer than at 1000 K and 1 bar, and all else is at 0 K. With the Fermi level less than 3.46 eV above the valence-band top its energy is below zero, so it would form until it had pushed the Fermi level back."]}, "run_times": {"this_property": ["Our DFT code, r²SCAN single point (20 atoms, 36 k-points): 7 s on 4 vCPUs (AMD EPYC 9R45).", "Our DFT code, HSE06 single point with band energies (20 atoms, 24 k-points, bands at 5 k-points): 2.0 min on 16 vCPUs (AMD EPYC).", "Our DFT code, r²SCAN single point with band energies (20 atoms, 64 k-points, bands at 4 k-points): 17 s on 4 vCPUs (AMD EPYC).", "Our DFT code, r²SCAN DFPT Γ-point phonons, permittivity and Born charges with their ground state (20 atoms, 36 k-points, further k-points of its own for the field's response): 66 s on 16 vCPUs (AMD EPYC).", "pydefect, finite-size charge corrections, 15 runs: 2 to 3 s each on 4 vCPUs (AMD EPYC), summing to 35 s.", "Its runs, timed or not, include those on the perfect crystal, and any on an element, but not those behind its hull of competing phases."]}}